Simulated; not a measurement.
{"material": "amorphous GaNbO₄ on 4H-SiC", "family": "amorphous insulators on GaN and silicon carbide", "design": {"channel": "4H-SiC", "host": "Nb", "guest": "Ga", "share": 0.5, "nitrogen": 0}, "what": "one cell of amorphous GaNbO₄", "formula": "Ga18Nb18O72", "method": "Quenched from the melt with the learned potential PET-MAD, which also gave the vibrations, and relaxed with its cell in r²SCAN (our DFT code). The gap with vibrations is from one snapshot, so its difference from the gap at rest is noisy. A gap is at Γ. It passes over one filled level for every 20 anions, and up to as many empty ones that are spread over fewer than ten atoms. The number of empty levels that are passed over is 2 in r²SCAN, 2 in HSE06, and in dielectric-dependent PBE0 2 at rest and 1 in the snapshot. So those four gaps may not all end on the same level. With 1 empty level passed over in each, and the same filled ones, the gaps would be 3.76, 4.87, 5.85 and 5.32 eV. Our DFT code is version 0.2.0, and VASP is version 6.6.1, in our patched build r10. PET-MAD gives forces in two ways, as the gradient of its energy and by a quicker direct prediction, which needn't agree with it. This cell was quenched with the gradient, and the glasses in the method's own check against measurements with the direct forces. The optical permittivity is from r²SCAN in VASP.", "check_against_measurements": {"summary": "Barriers for holes were compared with 18 photoemission values from three groups, mostly of simple oxides on GaN. A change of insulator within one group's values was 0.63 eV off, against 1.03 eV for predicting no change, but among the metal oxides alone it was hardly better than predicting no change. Barriers for electrons failed the same check (1.6 eV off, no better than no change), and oxynitrides, the interface's own dipole and the other properties are unchecked.", "properties": {"barrier for holes": {"bar": "missed, with an error in a change of 0.63 eV, where 0.5 was allowed and predicting no change gives 1.03", "least_change_taken_as_resolved": "0.65 eV"}}, "failed": {"barrier for electrons": "an error in a change of 1.63 eV, against a bar of 0.50 and 1.60 for predicting no change"}}, "known_limit": "Against 12 measured cases on GaN and SiC, ten of this method's conduction edges were within about 0.8 eV, as often high as low. MgO's was about 3 eV too low, and that of an oxide of Al and Ti 1.5 eV too high. So a change in the barrier for electrons between insulators was no better than predicting none.", "caveats": ["By our own rule, a cell is partly crystallised if its cations' strongest Bragg peak is over half a perfect crystal's. Glassy ones have 0.15 to 0.4 of it, and some lie between.", "The hybrid's gaps of these glasses can miss those of real films by about 2 eV either way. Silica's is 9.9 eV against a measured 8.9 (Afanas'ev and Stesmans, 2000), and MgO's barriers on GaN are 2.3 eV for holes and 0.1 for electrons, against a measured 1.2 and 2.8 (Supardan and colleagues, 2019)."], "quench_ps": 13.8, "partly_crystallised": false, "density_g_cm3": 4.3, "optical_permittivity_zz": 3.673, "gap_ev": {"r2scan": 3.851, "hse06": 4.949, "dielectric_dependent_pbe0": 5.927, "dielectric_dependent_pbe0_with_vibrations": 5.322}, "cations": {"Ga": {"anions_around": 4.389, "median_bond_angstrom": 1.874}, "Nb": {"anions_around": 5.444, "median_bond_angstrom": 1.942}}, "largest_force_left_ev_angstrom": 0.036, "structure_from_learned_potential": {"lattice_angstrom": [[11.684, 0.0, 0.0], [0.0, 11.684, 0.0], [0.0, 0.0, 11.684]], "sites_fractional": [["Ga", 0.216, 0.2446, 0.9003], ["O", 0.7059, 0.6355, 0.1549], ["O", 0.9372, 0.1541, 0.5723], ["Ga", 0.2452, 0.7701, 0.2405], ["O", 0.0564, 0.1246, 0.1265], ["O", 0.5937, 0.3001, 0.3747], ["O", 0.5466, 0.6032, 0.6269], ["Nb", 0.6917, 0.4416, 0.9941], ["O", 0.7668, 0.8076, 0.8418], ["O", 0.7647, 0.5675, 0.9398], ["O", 0.5149, 0.2401, 0.624], ["O", 0.9979, 0.6914, 0.8931], ["O", 0.8653, 0.7338, 0.3317], ["O", 0.7712, 0.029, 0.7345], ["Nb", 0.5596, 0.8779, 0.3606], ["Ga", 0.0456, 0.0262, 0.2489], ["Nb", 0.1449, 0.5645, 0.0488], ["O", 0.8955, 0.0167, 0.3046], ["Ga", 0.0731, 0.9454, 0.5304], ["Nb", 0.4037, 0.6038, 0.6897], ["O", 0.9117, 0.2568, 0.7624], ["Ga", 0.5975, 0.5905, 0.4779], ["Nb", 0.0481, 0.1767, 0.6827], ["O", 0.9046, 0.9278, 0.5222], ["O", 0.3143, 0.164, 0.4765], ["O", 0.4759, 0.5011, 0.4253], ["O", 0.7138, 0.3497, 0.8645], ["Nb", 0.1441, 0.6684, 0.5043], ["O", 0.5128, 0.1562, 0.8706], ["O", 0.4994, 0.6961, 0.0231], ["O", 0.5175, 0.851, 0.526], ["O", 0.1079, 0.0324, 0.6562], ["Ga", 0.8446, 0.7, 0.92], ["Ga", 0.8988, 0.3761, 0.2361], ["O", 0.5096, 0.5231, 0.208], ["Nb", 0.5698, 0.1084, 0.0043], ["O", 0.9125, 0.499, 0.7501], ["O", 0.2481, 0.5563, 0.4155], ["O", 0.1372, 0.2802, 0.6063], ["Nb", 0.0695, 0.5411, 0.809], ["Ga", 0.4409, 0.1589, 0.7277], ["O", 0.5858, 0.7049, 0.363], ["Ga", 0.0458, 0.0633, 0.9784], ["Nb", 0.0365, 0.8058, 0.0537], ["Nb", 0.3647, 0.5178, 0.3172], ["Nb", 0.8147, 0.3719, 0.7369], ["O", 0.269, 0.1136, 0.9825], ["Ga", 0.2495, 0.3597, 0.6822], ["O", 0.3567, 0.8763, 0.9591], ["O", 0.1522, 0.3942, 0.8066], ["Nb", 0.3943, 0.8704, 0.622], ["Nb", 0.2965, 0.0489, 0.3885], ["Ga", 0.7788, 0.1081, 0.3477], ["O", 0.9197, 0.9694, 0.9411], ["Nb", 0.768, 0.9632, 0.8786], ["O", 0.3121, 0.7134, 0.5995], ["O", 0.1945, 0.6085, 0.9059], ["O", 0.5465, 0.8425, 0.2053], ["O", 0.0102, 0.5876, 0.4809], ["O", 0.8146, 0.2617, 0.3042], ["O", 0.2996, 0.5283, 0.0974], ["O", 0.0912, 0.7994, 0.5748], ["O", 0.7073, 0.9288, 0.378], ["O", 0.2502, 0.1402, 0.2471], ["O", 0.3133, 0.2445, 0.773], ["O", 0.8656, 0.7715, 0.0642], ["O", 0.4586, 0.0352, 0.0952], ["O", 0.1875, 0.7368, 0.0926], ["O", 0.8722, 0.5213, 0.2787], ["O", 0.0492, 0.3435, 0.2299], ["Nb", 0.5576, 0.6733, 0.1877], ["O", 0.4555, 0.0004, 0.3599], ["O", 0.0243, 0.879, 0.1905], ["O", 0.1332, 0.93, 0.9964], ["O", 0.7177, 0.1209, 0.4934], ["O", 0.038, 0.4729, 0.9799], ["O", 0.2947, 0.3724, 0.2672], ["O", 0.5994, 0.9348, 0.9277], ["O", 0.7451, 0.5613, 0.4994], ["O", 0.6643, 0.1163, 0.2365], ["O", 0.1569, 0.752, 0.3662], ["O", 0.2719, 0.9232, 0.2134], ["O", 0.118, 0.0151, 0.391], ["O", 0.0161, 0.6403, 0.1349], ["O", 0.7289, 0.0923, 0.9842], ["O", 0.3383, 0.4706, 0.6302], ["Ga", 0.8224, 0.0489, 0.5892], ["Ga", 0.4145, 0.5602, 0.9945], ["O", 0.4139, 0.0067, 0.6991], ["O", 0.4052, 0.5576, 0.8404], ["O", 0.569, 0.2548, 0.0917], ["O", 0.4477, 0.777, 0.761], ["Ga", 0.8592, 0.8789, 0.3782], ["O", 0.5413, 0.4629, 0.9951], ["Ga", 0.4927, 0.8171, 0.9088], ["Ga", 0.8687, 0.5949, 0.4208], ["Nb", 0.653, 0.2722, 0.2314], ["Ga", 0.8632, 0.6593, 0.1864], ["O", 0.1294, 0.5884, 0.6756], ["O", 0.7393, 0.3415, 0.6032], ["O", 0.3736, 0.6808, 0.2613], ["O", 0.0833, 0.1609, 0.8589], ["Ga", 0.6282, 0.2536, 0.5268], ["O", 0.289, 0.9278, 0.5105], ["O", 0.2121, 0.3203, 0.0393], ["Nb", 0.1905, 0.2779, 0.1895], ["Nb", 0.3063, 0.9818, 0.0594], ["O", 0.7631, 0.3759, 0.1309]]}, "structure_after_r2scan": {"lattice_angstrom": [[11.628, -0.513, -0.215], [-0.513, 12.153, 0.11], [-0.215, 0.11, 11.172]], "sites_fractional": [["Ga", 0.2396, 0.2362, 0.9004], ["O", 0.6658, 0.6259, 0.1884], ["O", 0.9373, 0.1383, 0.5619], ["Ga", 0.2332, 0.7849, 0.2525], ["O", 0.063, 0.1328, 0.1288], ["O", 0.5969, 0.288, 0.3576], ["O", 0.5136, 0.6242, 0.613], ["Nb", 0.686, 0.4235, 0.9694], ["O", 0.7582, 0.8068, 0.8625], ["O", 0.76, 0.5603, 0.9423], ["O", 0.5626, 0.2242, 0.6317], ["O", 0.9798, 0.7124, 0.953], ["O", 0.858, 0.73, 0.352], ["O", 0.7796, 0.0054, 0.7198], ["Nb", 0.5712, 0.9002, 0.3486], ["Ga", 0.0719, 0.0441, 0.2701], ["Nb", 0.0838, 0.5811, 0.0546], ["O", 0.9234, 0.0475, 0.3224], ["Ga", 0.0657, 0.9283, 0.5501], ["Nb", 0.372, 0.5921, 0.6749], ["O", 0.9246, 0.2508, 0.752], ["Ga", 0.5885, 0.6132, 0.4753], ["Nb", 0.0505, 0.1659, 0.6765], ["O", 0.9031, 0.9115, 0.5123], ["O", 0.3507, 0.139, 0.5247], ["O", 0.4828, 0.5505, 0.3541], ["O", 0.7293, 0.353, 0.8325], ["Nb", 0.141, 0.6749, 0.5236], ["O", 0.5228, 0.1425, 0.8588], ["O", 0.5179, 0.7052, 0.0166], ["O", 0.551, 0.8822, 0.5266], ["O", 0.0967, 0.0238, 0.6737], ["Ga", 0.8177, 0.7014, 0.9538], ["Ga", 0.9058, 0.418, 0.2345], ["O", 0.4265, 0.5443, 0.139], ["Nb", 0.5951, 0.1113, 0.9941], ["O", 0.9545, 0.4834, 0.7284], ["O", 0.2395, 0.5613, 0.4238], ["O", 0.1458, 0.2656, 0.5917], ["Nb", 0.1074, 0.4999, 0.8076], ["Ga", 0.444, 0.1462, 0.6976], ["O", 0.5821, 0.7377, 0.3726], ["Ga", 0.0534, 0.0676, 0.982], ["Nb", 0.0116, 0.8336, 0.0646], ["Nb", 0.3201, 0.5274, 0.2978], ["Nb", 0.8403, 0.3629, 0.7118], ["O", 0.2806, 0.1107, 0.9843], ["Ga", 0.273, 0.3348, 0.6655], ["O", 0.3569, 0.8742, 0.9667], ["O", 0.1931, 0.374, 0.8073], ["Nb", 0.4246, 0.8641, 0.6246], ["Nb", 0.314, 0.0457, 0.4069], ["Ga", 0.792, 0.1096, 0.3193], ["O", 0.9236, 0.9592, 0.9604], ["Nb", 0.769, 0.9607, 0.8766], ["O", 0.3149, 0.7239, 0.5942], ["O", 0.164, 0.618, 0.9052], ["O", 0.5261, 0.8415, 0.197], ["O", 0.0012, 0.5913, 0.5106], ["O", 0.824, 0.2709, 0.2906], ["O", 0.1931, 0.5378, 0.1627], ["O", 0.0954, 0.7929, 0.6067], ["O", 0.7284, 0.9361, 0.3256], ["O", 0.2205, 0.1475, 0.2875], ["O", 0.331, 0.2278, 0.7635], ["O", 0.8438, 0.7654, 0.1049], ["O", 0.4736, 0.0463, 0.0923], ["O", 0.1302, 0.743, 0.123], ["O", 0.8321, 0.5115, 0.3266], ["O", 0.0398, 0.3493, 0.2235], ["Nb", 0.5239, 0.6773, 0.2076], ["O", 0.4698, 0.0158, 0.3506], ["O", 0.0007, 0.8941, 0.222], ["O", 0.1326, 0.9415, 0.0141], ["O", 0.7197, 0.1054, 0.468], ["O", 0.0328, 0.4558, 0.9608], ["O", 0.2838, 0.3702, 0.2839], ["O", 0.6074, 0.9432, 0.9351], ["O", 0.7258, 0.5833, 0.5373], ["O", 0.6784, 0.1246, 0.1973], ["O", 0.1455, 0.7521, 0.379], ["O", 0.2722, 0.9337, 0.2208], ["O", 0.1354, 0.9957, 0.4177], ["O", 0.9446, 0.563, 0.1458], ["O", 0.7537, 0.1005, 0.9573], ["O", 0.3619, 0.4485, 0.6122], ["Ga", 0.8214, 0.0267, 0.5643], ["Ga", 0.4466, 0.5667, 0.9793], ["O", 0.4208, 0.9939, 0.7029], ["O", 0.3687, 0.5671, 0.8384], ["O", 0.604, 0.2697, 0.052], ["O", 0.4669, 0.7819, 0.7657], ["Ga", 0.8799, 0.8832, 0.3439], ["O", 0.5393, 0.4567, 0.9489], ["Ga", 0.4945, 0.8258, 0.9197], ["Ga", 0.855, 0.6033, 0.458], ["Nb", 0.6736, 0.2778, 0.2176], ["Ga", 0.8259, 0.6421, 0.2168], ["O", 0.183, 0.5646, 0.6676], ["O", 0.7763, 0.3338, 0.5637], ["O", 0.3509, 0.6968, 0.2568], ["O", 0.0919, 0.1615, 0.8589], ["Ga", 0.6504, 0.2368, 0.5077], ["O", 0.3166, 0.9152, 0.498], ["O", 0.2232, 0.3084, 0.0444], ["Nb", 0.1714, 0.2792, 0.1946], ["Nb", 0.3208, 0.9847, 0.0614], ["O", 0.7654, 0.4006, 0.1259]]}, "run_times": ["r²SCAN and HSE06 on the channel's crystal in our DFT code (8 atoms): 8 s on 16 vCPUs (Intel Xeon).", "melt and quench of the insulator on the channel with PET-MAD, 10 runs (282 atoms): 918 to 2,003 s each on 16 vCPUs (AMD EPYC, Intel Xeon).", "r²SCAN relaxation of the stack in our DFT code, 10 runs (378 atoms): 233 to 570 s each on 16 vCPUs (AMD EPYC, Intel Xeon).", "melt, quench and vibrations of the glass with PET-MAD, on its energy's gradient, 6 runs (108 atoms): 2,719 to 3,807 s each on 4 vCPUs (AMD EPYC).", "r²SCAN relaxation of the glass in our DFT code, 6 runs (108 atoms): 128 to 1,104 s each on 16 vCPUs (AMD EPYC, Intel Xeon).", "levels of the glass in our DFT code, once with HSE06 and twice with dielectric-dependent PBE0, 6 runs (108 atoms): 348 to 615 s each on 16 vCPUs (AMD EPYC, Intel Xeon)."]}